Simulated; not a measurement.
{"formula": "Li3VO4", "space_group": "Pnma", "property": "band gap under pressure", "method": {"name": "r²SCAN, from cells of slightly less and more volume with the shape and atoms relaxed, at 0 K", "program": "dft", "known_error": "In our tests of r²SCAN on nine mostly stiff crystals without moments, the gap's dE/d ln V was on average 1.0 eV from the measured one and its dE/dP 7 meV per GPa, though a soft crystal's error per GPa can be many times that."}, "notes": ["The remaining notes are on the crystal's structure and ground state.", "In a chromate or an alkali metal's vanadate, the gap in r²SCAN can be too wide, as four were by 15 to 23% in our tests."], "caution": "Some of these results are doubtful; see the notes after them.", "structure": {"cell": {"a": 10.795, "b": 6.294, "c": 5.052}, "sites": [["Li", "4c", 0.079, 0.25, 0.1931], ["Li", "8d", 0.1665, 0.5042, 0.812], ["V", "4c", 0.4141, 0.25, 0.8169], ["O", "4c", 0.0635, 0.25, 0.7942], ["O", "4c", 0.4137, 0.25, 0.157], ["O", "8d", 0.1616, 0.5275, 0.2073]], "relaxed_in": "r²SCAN", "starting_structure": "a calculated one from the Materials Project"}, "values": {"gap_slope_with_pressure_meV_per_GPa": null, "gap_slope_with_log_volume_eV": null, "least_direct_gap_slope_with_log_volume_eV": -0.7, "hydrostatic_bulk_modulus_GPa": 65.6}, "ground_state": {"method": "r²SCAN", "program": "dft", "energy_above_hull_meV_per_atom": 5, "band_gap_eV": 4.35, "magnetic_order": "none"}, "notes_on_the_results": {"notes": ["With 2% less and more volume (steps of 0.02 in ln V), and the shape and atoms relaxed, the pressure changes by +1.36 and −1.27 GPa, which is a bulk modulus of 65.6 GPa. Each 1% of volume changes a by 0.26%, b by 0.22% and c by 0.52%.", "The r²SCAN gap changes by +15 meV when squeezed and by −25 meV when stretched. Those make no single slope, as the top of the valence bands moves to another k-point when squeezed. The squeezed side alone gives a dE/d ln V of −0.76 eV and the stretched side −1.26, and neither counts as a result.", "The least direct gap changes by +14 meV when squeezed and by −14 meV when stretched, so its dE/d ln V is −0.70 eV and its dE/dP is 10.7 meV per GPa.", "A slope of under 1 eV in the volume is within the method's error, so even its sign is unsure.", "The remaining notes are on the crystal's structure and ground state.", "The crystal lies 5 meV per atom above another structure of this formula, a measured one (COD 1528868) in space group Pmn2_1."]}, "run_times": {"this_property": ["r²SCAN relaxation in a fixed cell, 8 runs (32 atoms, 120 k-points): from 13 s to 26 s (both of those: 5 steps) on 16 vCPUs (AMD EPYC), summing to 2.2 min.", "r²SCAN single point with band energies, 3 runs (32 atoms, 36 k-points, bands at 42 k-points): 7 to 9 s each on 16 vCPUs (AMD EPYC), summing to 24 s.", "Together these used 41 vCPU-minutes."]}}